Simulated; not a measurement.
{"material": "amorphous Sn₅₈Zn₂₇W₁₅ oxide", "nominal_atomic_percent": {"O": 65.28, "Sn": 20.14, "W": 5.21, "Zn": 9.38}, "how_its_cells_were_made": "The learned potential PET-MAD-S 1.6 cooled 6 melts of about 99 atoms (starting temperature 3200 to 3400 K) at 70 to 76 K/ps, with its pressure corrected to DFT's, to 45% of their starting temperature, and then to 300 K in a few ps. VASP, in r²SCAN+rVV10 without spin, then relaxed each glass's atoms and volume at 0 K. Springs kept the hot anions from pairing. So fast a quench leaves more disorder than a real glass has, and the composition may really crystallise or unmix.", "cells": 6, "density": {"method": "The volume that VASP's r²SCAN+rVV10 gave after the learned potential's quench.", "known_error": "It was 4% from the measured density (root mean square) in 45 oxide glasses and dense films.", "g_per_cm3": 6.48}, "thermal_conductivity": {"method": "Calculated by the harmonic theory of Allen and Feldman, in r²SCAN+rVV10 without spin, by our plane-wave PAW DFT code. That relaxed each cell's atoms again at its volume, to 0.003 eV/Å, and found its force constants by perturbation theory, at 500 eV and Γ. They were interpolated to 4×4×4 wavevectors, with the long-ranged forces of the Born charges. A mode's diffusivity sums its couplings to the others by the heat flux, and we gave that sum's delta function a Gaussian's standard deviation of 1 to 1.1 meV, which is four spacings of the lower half of the modes. The modes have Bose–Einstein statistics, and the structure is frozen at every temperature. Anharmonicity, the long free paths of sound waves, any electrons' heat and a film's interfaces are left out.", "known_error": "It usually reads low, and it failed its check on films. For about 55 bulk oxide glasses at room temperature, it gave a median 0.8 of the measured value, and 0.65 to 1.1 for eight in ten. About a quarter of those were measured as diffusivities, which we multiplied by our own heat capacities. For 19 oxide and nitride films the median was 0.8 too, but that range was 0.5 to 1.6, and it predicted the changes between one laboratory's films no better than assuming none. In–Zn and In–Ga–Zn oxides read 0.45 to 0.75, and no oxide of Hf or Zr could be checked. Other temperatures are nearly unchecked, and the cold values can be much lower still, as Si₃N₄'s was at 100 K.", "numerical_tests": "In tests on three to fourteen oxide cells each, other k-points, a higher cutoff or HSE06 moved the value at 300 K by under 2%. Twice the atoms moved Al₂O₃'s by 2%, and SiO₂'s by −1 ± 8%. VASP's force constants, with our own sum, agreed within 3% in two cells.", "at_300_k_w_per_m_k": 0.712, "its_standard_error_over_the_cells": 0.01, "by_cell_at_300_k_w_per_m_k": {"1": 0.704, "2": 0.681, "3": 0.741, "4": 0.752, "5": 0.704, "6": 0.689}, "thermal_diffusivity_at_300_k_mm2_per_s": 0.292, "by_temperature_w_per_m_k": {"100 K": 0.398, "150 K": 0.524, "200 K": 0.609, "250 K": 0.669, "300 K": 0.712, "400 K": 0.765, "500 K": 0.795, "600 K": 0.813}}, "minimum_thermal_conductivity": {"method": "Cahill and Pohl's formula, for comparison, with the speeds of sound from Voigt's averages of VASP's r²SCAN+rVV10 elastic constants. For those a learned potential proposed how the ions follow a strain.", "known_error": "For about 75 oxides and nitrides, the value at 300 K was a median 1.0 times the measured one, and 0.7 to 1.6 for eight in ten. Such cells' Young's moduli average about a fifth under the measured ones, so the speeds are probably a tenth low.", "longitudinal_and_transverse_speeds_km_per_s": [4.69, 2.47], "at_300_k_w_per_m_k": 0.89, "at_high_temperature_w_per_m_k": 0.98}, "thermodynamics": {"method": "Our harmonic sums over the same r²SCAN+rVV10 modes of our DFT code, at constant volume.", "known_error": "They weren't checked against measurements. They leave out anharmonicity, expansion, the glass transition and the configurational entropy.", "heat_capacity_j_per_g_k": {"100 K": 0.166, "150 K": 0.241, "200 K": 0.3, "250 K": 0.344, "300 K": 0.376, "400 K": 0.419, "500 K": 0.443, "600 K": 0.458}, "vibrational_entropy_at_300_k_j_per_k_and_mole_of_atoms": 20.7, "zero_point_energy_mev_per_atom": 68.2}, "vibrations": {"method": "Our sums over the same harmonic r²SCAN+rVV10 modes and Allen–Feldman diffusivities of our DFT code, with the cells pooled. A participation ratio is 1 where all atoms share a mode's energy equally.", "known_error": "They weren't checked against measurements. In four cells of various glasses, VASP's wavenumbers agreed within about 5 cm⁻¹ (root mean square). So small a cell describes the lowest band poorly, and overstates a localised mode's participation ratio.", "columns": ["per cent of the modes", "their mean diffusivity in mm²/s", "per cent of the conductivity at 300 K", "their mean participation ratio at Γ", "per cent of the infrared intensity at Γ, by the Born charges of every cell"], "by_wavenumber_per_cm": {"0 to 100": [10.3, 0.508, 23.6, 0.26, 1.2], "100 to 200": [20.3, 0.356, 31.4, 0.35, 6.2], "200 to 300": [17.0, 0.271, 18.7, 0.38, 13.4], "300 to 400": [12.1, 0.197, 8.6, 0.29, 14.9], "400 to 500": [11.4, 0.191, 6.8, 0.23, 16.5], "500 to 600": [10.0, 0.207, 5.4, 0.2, 18.2], "600 to 700": [8.4, 0.19, 3.4, 0.17, 12.1], "700 to 800": [6.0, 0.148, 1.6, 0.11, 8.7], "800 to 900": [2.7, 0.132, 0.5, 0.07, 6.5], "900 to 1000": [1.6, 0.019, 0.0, 0.03, 2.2], "1000 to 1100": [0.1, 0.005, 0.0, 0.02, 0.2]}}, "dielectric_response": {"method": "Perturbation theory in r²SCAN+rVV10 by our DFT code, on a shifted 2×2×2 mesh, with the ions' part from the harmonic modes at Γ. One soft mode can dominate that part in a cell, so these are medians over every cell.", "known_error": "These weren't themselves checked against measurements. In 356 oxide cells both constants were a median 2% above those of a method in VASP, whose static constant erred by about 25% against measured oxides. That one was 1.6 to 1.8 times too high for five of nine films with much La or Zr, and only 0.4 to 0.6 of the four highest measured constants, those of Nb₂O₅, SrTa₂O₆, LaLuO₃ and a bismuth borate.", "electronic_dielectric_constant": 4.23, "static_dielectric_constant": 15.4, "mean_born_charges_e": {"O": -2.08, "Sn": 4.18, "W": 5.8, "Zn": 2.28}}, "run_times": ["r²SCAN+rVV10 relaxation, perturbation theory with a field and Allen–Feldman sums in our DFT code, 6 runs (98 to 102 atoms): 588 to 794 s each on 16 vCPUs (AMD EPYC)."]}